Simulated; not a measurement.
{"formula": "Sr4Fe3ReO12", "space_group": "Im-3m", "property": "magnetocrystalline anisotropy and orbital moments", "method": {"name": "r²SCAN with spin–orbit coupling, by second variation with a local stand-in for r²SCAN's exchange–correlation kernel in the spins' response", "program": "dft", "known_error": "We haven't tested its orbital moments against measurements."}, "notes": ["In the calculated order, spins are opposed in all of the Fe–Fe pairs at 3.95 Å and in none at 5.58 Å. The real crystal's pattern can be another.", "The crystal and its order are cubic, so to second order in the coupling no direction is favoured. The fourth-order constant that is left isn't calculated.", "Orbital moments are means over a site's atoms, within atomic spheres, in second variation, and positive where parallel to the atom's spin.", "The finest k-mesh has 32 points, with 262 empty bands and a smearing of 0.05 eV.", "An element's sites are numbered as they come in the structure.", "The remaining notes are on the crystal's structure and ground state.", "In our tests on oxides, the gap in r²SCAN with a U missed measured ones by 0.5 eV on average, and was about as often too wide as too narrow.", "With spin–orbit coupling a gap in r²SCAN+U is usually too narrow, so it needn't be nearer the real one than the gap without.", "r²SCAN+U can choose the wrong magnetic order, or give one to a crystal that really has none."], "caution": "The crystal's structure or ground state is in some doubt; see the notes after the results.", "structure": {"cell": {"a": 7.89}, "sites": [["Sr", "8c", 0.25, 0.25, 0.25], ["Fe", "6b", 0, 0.5, 0.5], ["Re", "2a", 0, 0, 0], ["O", "12d", 0.25, 0, 0.5], ["O", "12e", 0.2357, 0, 0]], "relaxed_in": "r²SCAN+U (U = 2.5 eV on Fe)", "starting_structure": "a calculated one from the Materials Project"}, "values": {"anisotropy_constant_MJ_per_m3": null, "orbital_moments_μB": {"spins along a": {"Fe": 0.017}}}, "ground_state": {"method": "r²SCAN+U", "program": "dft", "energy_above_hull_meV_per_atom": 13, "magnetic_order": "antiferromagnetic"}, "notes_on_the_results": {"notes": ["Spin–orbit coupling is added to the collinear state by second variation. In r²SCAN the spin moments within atomic spheres are Fe ±3.78, O2 ±0.06 μB. This calculation leaves out the U, so its moments and gap differ from the ground state's. Without spin–orbit coupling, and on a rough k-mesh, the gap is about 0.2 eV.", "The remaining notes are on the crystal's structure and ground state.", "The ground state's band edges weren't searched for again with spin–orbit coupling, so its gap with that may be too wide."]}, "run_times": {"this_property": ["r²SCAN single point with force-theorem magnetic anisotropy (40 atoms, 32 k-points, spin-polarised): 38 s on 16 vCPUs (AMD EPYC)."]}}